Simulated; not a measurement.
{"formula": "CsKEu2Sb2", "space_group": "P4mm", "property": "Mössbauer parameters", "of": {"nucleus": "151Eu"}, "method": {"name": "r²SCAN+rVV10", "program": "dft", "known_error": "In our tests its isomer shifts missed 26 measured ones by 1.3 mm/s on average, of a range of 14."}, "notes": ["The parameters are for atoms at rest. Velocities are for the γ ray of 21.54 keV. The coupling is eQVzz, for the ground level's tabulated quadrupole moment Q of +903 mb (Stone, IAEA, INDC(NDS)-0833, 2021).", "The isomer shift is against EuF₃, from the density at the nucleus by a straight line that is fitted to the measured shifts of 26 sites. It spreads the shifts of Eu(II) about half as widely again as they are measured. For Eu(III) it has held only in oxides and a fluoride. Beside Cl and Br, r²SCAN left that ion partly divalent, and its shift 4 mm/s too low. We haven't compared this nucleus's calculated couplings with measured ones.", "Spin–orbit coupling is left out, which can move the gradients at and beside Eu and Sb. In our tests it moved some heavy elements' by next to nothing, and Bi's in Bi₂Se₃ by over half.", "The gradients are those of the magnetic state, whose order, uneven filling of the orbitals or slight distortion can give a site a gradient or an asymmetry that the structure's symmetry forbids.", "The remaining notes are on the crystal's structure and ground state.", "r²SCAN can make the volume of a compound of divalent Eu 5% too small.", "r²SCAN puts europium's filled 4f states too high, so the real gap may be much wider than r²SCAN's.", "With spin–orbit coupling a gap in r²SCAN+rVV10 is usually too narrow, so it needn't be nearer the real one than the gap without.", "r²SCAN+rVV10 can choose the wrong magnetic order, or give one to a crystal that really has none."], "caution": "The crystal's structure or ground state is in some doubt; see the notes after the results.", "values": {"sites": {"Eu": {"isomer_shift_mm_per_s": -9.4, "quadrupole_coupling_mm_per_s": 6.34, "Vzz_1e21_V_per_m2": 5.05, "asymmetry": 0.07, "Vzz_axis": "along c"}}}, "structure": {"cell": {"a": 5.492, "c": 8.601}, "sites": [["Cs", "1a", 0, 0, 0], ["K", "1b", 0.5, 0.5, 0.2618], ["Eu", "2c", 0.5, 0, 0.6328], ["Sb", "1a", 0, 0, 0.4321], ["Sb", "1b", 0.5, 0.5, 0.8379]], "relaxed_in": "r²SCAN+rVV10", "starting_structure": "a calculated one from the Open Quantum Materials Database"}, "ground_state": {"method": "r²SCAN+rVV10", "program": "dft", "energy_above_hull_meV_per_atom": 45, "magnetic_order": "ferromagnetic", "kind_of_order_is_decided_in_this_method": false}, "notes_on_the_results": {"notes": ["No hyperfine field is given, since in our tests at Eu and Gd its contact part was 3 to 8 times the whole measured field.", "The remaining notes are on the crystal's structure and ground state.", "The magnetic order is undecided, since the lowest states are too close to rank with confidence.", "The gap depends on the order: in r²SCAN+rVV10 and on the same k-points, another state, with opposed spins and no net moment, has a gap that is 0.11 eV wider."]}, "run_times": {"this_property": ["r²SCAN+rVV10 single point with electric field gradients (6 atoms, 256 k-points, spin-polarised): 2.2 min on 4 vCPUs (Intel Xeon)."]}}